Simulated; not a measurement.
{"formula": "Zn3(AsO4)2·4H2O", "space_group": "P-1", "property": "Seebeck coefficient against doping and temperature", "of": {"carriers": "electrons"}, "method": {"name": "Boltzmann equation at a constant relaxation time, on r²SCAN's bands with spin–orbit coupling", "program": "The DFT code and BoltzTraP2 26.3.1", "known_error": "In our only tests with gaps over 1 eV in r²SCAN, on three oxides and TiCoSb, whose gaps reach 2.2 eV, it fell short of all 14 measured coefficients, typically by a third."}, "notes": ["BoltzTraP2 interpolated the bands from 315 k-points that symmetry leaves distinct, and misses further points near the edges by about 1 meV.", "Each mass is that of one parabolic band with as many electrons and the same conductivity or Seebeck coefficient.", "The values without an axis are for grains of all orientations side by side. In so low a symmetry the axes are the conductivity's principal ones, which are found anew at each doping and temperature.", "While one sign of carrier conducts, the coefficient depends on how the relaxation time changes with energy, and not on its length. The second set of values has scattering in proportion to the density of states, which in doped crystals missed measurements by more, nearly always falling short, and sometimes had the wrong sign.", "The highest power factor is sought among the dopings of 10¹⁷ to 10²¹ per cm³ that give the coefficient the carriers' own sign, and leave the Fermi level within 0.5 eV of the gap.", "Doping only moves the Fermi level in the static crystal's bands, which is crude at 10²¹ per cm³. Phonon drag and polarons are left out, and whether the crystal can be so doped or so heated isn't calculated.", "The remaining notes are on the crystal's structure and ground state.", "The gap in r²SCAN is typically 20 to 30% too narrow, by our tests."], "caution": "Some of these results are doubtful; see the notes after them.", "structure": {"cell": {"a": 5.412, "b": 5.945, "c": 7.604, "alpha": 92.82, "beta": 94.98, "gamma": 90.96}, "sites": [["Zn", "1a", 0, 0, 0], ["Zn", "2i", 0.3133, 0.2407, 0.3979], ["H", "2i", 0.2462, 0.3949, 0.0312], ["H", "2i", 0.2481, 0.7692, 0.7734], ["H", "2i", 0.264, 0.3005, 0.8342], ["H", "2i", 0.3972, 0.7716, 0.9605], ["As", "2i", 0.164, 0.7391, 0.3696], ["O", "2i", 0.1395, 0.3052, 0.6065], ["O", "2i", 0.1894, 0.9732, 0.2486], ["O", "2i", 0.2291, 0.7617, 0.901], ["O", "2i", 0.2778, 0.5147, 0.2622], ["O", "2i", 0.2747, 0.2587, 0.9583], ["O", "2i", 0.33, 0.8031, 0.5645]], "relaxed_in": "r²SCAN", "starting_structure": "a calculated one from the Materials Project"}, "values": {"net_doping_per_cm3": [1e+18, 1e+19, 1e+20, 1e+21], "seebeck_coefficient_microvolt_per_K": {"300 K": [-384, -196, -60, null], "600 K": [-475, -280, -111, null], "900 K": [-529, -332, -152, null]}, "seebeck_coefficient_with_scattering_by_density_of_states_microvolt_per_K": {"300 K": [-335, -153, -37, null], "600 K": [-425, -232, -74, null], "900 K": [-477, -281, -107, null]}, "seebeck_coefficient_by_axis_microvolt_per_K": {"best conducting": {"300 K": [-385, -196, -60, null], "600 K": [-476, -281, -113, null], "900 K": [-530, -334, -154, null]}, "second": {"300 K": [-385, -196, -60, null], "600 K": [-476, -281, -112, null], "900 K": [-530, -334, -154, null]}, "third": {"300 K": [-384, -195, -59, null], "600 K": [-473, -278, -108, null], "900 K": [-524, -328, -146, null]}}, "conductivity_over_relaxation_time_1e18_per_ohm_m_s": {"300 K": [0.065, 0.64, 6.1, null], "600 K": [0.062, 0.62, 5.9, null], "900 K": [0.06, 0.6, 5.8, null]}, "conductivity_over_relaxation_time_by_axis_1e18_per_ohm_m_s": {"best conducting": {"300 K": [0.07, 0.7, 6.6, null], "600 K": [0.068, 0.68, 6.5, null], "900 K": [0.066, 0.66, 6.4, null]}, "second": {"300 K": [0.067, 0.66, 6.3, null], "600 K": [0.065, 0.64, 6.2, null], "900 K": [0.063, 0.63, 6.1, null]}, "third": {"300 K": [0.057, 0.56, 5.2, null], "600 K": [0.055, 0.54, 5.1, null], "900 K": [0.052, 0.52, 4.9, null]}}, "fermi_level_above_the_conduction_band_bottom_eV": {"300 K": [-0.05, 0.02, 0.17, null], "600 K": [-0.15, -0.03, 0.16, null], "900 K": [-0.28, -0.1, 0.14, null]}, "conductivity_mass_in_electron_masses": {"300 K": [0.44, 0.44, 0.47, null], "600 K": [0.45, 0.45, 0.47, null], "900 K": [0.47, 0.47, 0.49, null]}, "seebeck_mass_in_electron_masses": {"300 K": [0.43, 0.43, 0.44, null], "600 K": [0.43, 0.43, 0.44, null], "900 K": [0.44, 0.44, 0.45, null]}, "highest_power_factor_over_relaxation_time_1e10_W_per_m_K2_s": {"300 K": 2.7, "600 K": 7.5, "900 K": 13}, "doping_at_that_power_factor_per_cm3": {"300 K": 3e+19, "600 K": 7e+19, "900 K": 1e+20}, "seebeck_coefficient_at_that_power_factor_microvolt_per_K": {"300 K": -130, "600 K": -135, "900 K": -136}, "gap_of_these_bands_eV": 3.82}, "ground_state": {"method": "r²SCAN", "program": "dft", "energy_above_hull_meV_per_atom": 0, "magnetic_order": "none"}, "notes_on_the_results": {"notes": ["The bands have a gap of 3.82 eV, against a gap of 3.82 eV without spin–orbit coupling.", "Within 0.3 eV of their bottom, the conduction bands have minima at Γ (one valley).", "A null Seebeck coefficient at one doping is where the Fermi level would lie over 0.5 eV beyond the gap, which wasn't calculated."]}, "run_times": {"this_property": ["r²SCAN+SOC single point with band energies, 3 runs (25 atoms, 40 k-points): from 49 s (bands at 71 k-points) to 2.2 min (bands at 198 k-points) on 16 vCPUs (Intel Xeon), summing to 3.9 min.", "BoltzTraP2, band interpolation and Boltzmann transport (25 atoms, 13 bands, 315 irreducible k-points): 9 s on 4 vCPUs (AMD EPYC).", "BoltzTraP2, band interpolation and search for valleys (25 atoms, 13 bands, 315 irreducible k-points): 5 s on 4 vCPUs (AMD EPYC).", "Together these used 64 vCPU-minutes."]}}